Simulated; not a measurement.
{"formula": "SrAg2Zn4", "space_group": "I4/mmm", "property": "electric field gradients and quadrupole couplings", "method": {"name": "r²SCAN", "program": "dft", "known_error": "In our tests on 74 crystals, 83 quadrupole couplings of various elements lay typically 10% from the measured ones, and within 25% four times in five, though small ones can be far off."}, "notes": ["The gradients are for atoms at rest. Vzz is the tensor's principal value of largest size. A coupling is the size of eQVzz/h, for the isotope's tabulated quadrupole moment Q (Stone, IAEA, INDC(NDS)-0833, 2021)."], "caution": "Some of these results are doubtful; see the notes after them.", "values": {"sites": {"Sr": {"Vzz_1e21_V_per_m2": -1.2, "asymmetry": 0.0, "isotope": "87Sr", "quadrupole_coupling_size_MHz": 8.85, "highest_NQR_line_MHz": 1.47}, "Ag": {"Vzz_1e21_V_per_m2": -3.03, "asymmetry": 0.0}, "Zn": {"Vzz_1e21_V_per_m2": -2.26, "asymmetry": 0.38, "Vzz_axis": "at right angles to c", "isotope": "67Zn", "quadrupole_coupling_size_MHz": 6.66, "highest_NQR_line_MHz": 1.94}}}, "structure": {"cell": {"a": 6.859, "c": 5.432}, "sites": [["Sr", "2a", 0, 0, 0], ["Ag", "4d", 0, 0.5, 0.25], ["Zn", "8h", 0.3145, 0.3145, 0]], "relaxed_in": "r²SCAN", "starting_structure": "a calculated one from the Alexandria database"}, "ground_state": {"method": "r²SCAN", "program": "dft", "energy_above_hull_meV_per_atom": 67, "magnetic_order": "none"}, "notes_on_the_results": {"notes": ["At Sr and Ag, a coarser mesh of k-points may change the gradient by up to a quarter, or by 0.04 × 10²¹ V/m² where it is small."]}, "run_times": {"this_property": ["r²SCAN single point with electric field gradients (7 atoms, 15×15×15 k-mesh): 17 s on 16 vCPUs (AMD EPYC).", "r²SCAN single point with electric field gradients (7 atoms, 1,536 k-points): 20 s on 4 vCPUs (AMD EPYC).", "Together these used 5.9 vCPU-minutes."]}}